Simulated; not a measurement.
{"series": "Core levels of the products of the adsorption of the compounds MH4 on bare Pt(111)", "what_changes": "the central atom M", "about": "These values are gathered from the members' own records, and the series may have further members that aren't given here. A pair of members is compared in the methods that have both. The methods disagree on it if two put it in opposite orders, each by more than any stated margin, and it's otherwise too close to tell if one is within that margin. Signs are counted likewise. A percentage is null where the mean size is within the margin. Agreement between methods doesn't show that they're right.", "quantities": [{"quantity": "shift of the named atom's line from the free molecule's, in eV", "methods_and_checks": ["Plane-wave PAW DFT in VASP 6.6.1, as the difference of total energies with and without a core hole, corrected on a surface for the hole's periodic images. Each functional takes the same structure, which r²SCAN+rVV10 in our DFT code relaxed, mostly from a learned potential's proposal. Each element's binding energies are tied to one measured line, so the functionals' agreement on their size shows little, and it's their changes between members that test them. The runs have a frozen core, and on our test molecules r²SCAN's 2p shifts of Al, Si, P and S were on average 6 to 7% larger than all-electron PySCF's, by up to 0.6 eV, and some metals' were off by as large a share or more. A small shift whose initial- and final-state parts nearly cancel can be off by a larger one. A member with unlike atoms of an element gives the sort that its note names. Unless the quantity names an element, that atom can be of another element from one member to the next, as the one that binds comes first. Outside metals each face has its own zero, its vacuum level, so a change of binding energy between faces includes that of their potentials, and spectra wouldn't show it as it stands. Members can differ in their site and coverage, and their own records have the known errors."], "members": [{"member": "SiH4", "note": "2p3/2 of Si in SiH, bonded to H, and to 3 Pt of the surface; counted from free SiH4's Si bonded to 4 H; its sort is unchecked against measurements", "r²SCAN": -1.64, "RPBE": -1.87, "PBEsol": -1.48}, {"member": "GeH4", "note": "3d5/2 of Ge in GeH, bonded to H, and to 3 Pt of the surface; counted from free GeH4's Ge bonded to 4 H; its sort is unchecked against measurements", "r²SCAN": -1.66, "RPBE": -1.8, "PBEsol": -1.51}], "agreement": {"margin": 0.1, "all methods": {"on_each_member's_sign": {"agree": 2, "disagree": 0}, "on_each_pair's_order": {"agree": 0, "disagree": 0, "too_close_to_tell": 1}}, "RPBE against r²SCAN": {"on_each_member's_sign": {"agree": 2, "disagree": 0}, "on_each_pair's_order": {"agree": 0, "disagree": 0, "too_close_to_tell": 1}, "mean_difference": -0.185, "mean_absolute_difference_as_percent_of_the_mean_size": 11.2, "mean_absolute_difference_in_changes_between_members_as_percent_of_their_mean_size": null}, "PBEsol against r²SCAN": {"on_each_member's_sign": {"agree": 2, "disagree": 0}, "on_each_pair's_order": {"agree": 0, "disagree": 0, "too_close_to_tell": 1}, "mean_difference": 0.155, "mean_absolute_difference_as_percent_of_the_mean_size": 9.4, "mean_absolute_difference_in_changes_between_members_as_percent_of_their_mean_size": null}}}, {"quantity": "shift from the substrate's own line, of a surface atom that the species has changed, in eV", "methods_and_checks": ["Plane-wave PAW DFT in VASP 6.6.1, as the difference of total energies with and without a core hole, corrected on a surface for the hole's periodic images. Each functional takes the same structure, which r²SCAN+rVV10 in our DFT code relaxed, mostly from a learned potential's proposal. Each element's binding energies are tied to one measured line, so the functionals' agreement on their size shows little, and it's their changes between members that test them. The runs have a frozen core, and on our test molecules r²SCAN's 2p shifts of Al, Si, P and S were on average 6 to 7% larger than all-electron PySCF's, by up to 0.6 eV, and some metals' were off by as large a share or more. A small shift whose initial- and final-state parts nearly cancel can be off by a larger one. A member with unlike atoms of an element gives the sort that its note names. Unless the quantity names an element, that atom can be of another element from one member to the next, as the one that binds comes first. Outside metals each face has its own zero, its vacuum level, so a change of binding energy between faces includes that of their potentials, and spectra wouldn't show it as it stands. Members can differ in their site and coverage, and their own records have the known errors."], "members": [{"member": "SiH4", "note": "4f7/2 of surface Pt bonded to 9 Pt, and to Si of the species; its sort is unchecked against measurements", "r²SCAN": 0.43, "RPBE": 0.36, "PBEsol": 0.32}, {"member": "GeH4", "note": "4f7/2 of surface Pt bonded to H and 9 Pt, and to Ge of the species; its sort is unchecked against measurements", "r²SCAN": 0.51, "RPBE": 0.44, "PBEsol": 0.4}], "agreement": {"margin": 0.1, "all methods": {"on_each_member's_sign": {"agree": 2, "disagree": 0}, "on_each_pair's_order": {"agree": 0, "disagree": 0, "too_close_to_tell": 1}}, "RPBE against r²SCAN": {"on_each_member's_sign": {"agree": 2, "disagree": 0}, "on_each_pair's_order": {"agree": 0, "disagree": 0, "too_close_to_tell": 1}, "mean_difference": -0.07, "mean_absolute_difference_as_percent_of_the_mean_size": 14.9, "mean_absolute_difference_in_changes_between_members_as_percent_of_their_mean_size": null}, "PBEsol against r²SCAN": {"on_each_member's_sign": {"agree": 2, "disagree": 0}, "on_each_pair's_order": {"agree": 0, "disagree": 0, "too_close_to_tell": 1}, "mean_difference": -0.11, "mean_absolute_difference_as_percent_of_the_mean_size": 23.4, "mean_absolute_difference_in_changes_between_members_as_percent_of_their_mean_size": null}}}]}